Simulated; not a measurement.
{"formula": "Ti3V2Ga3", "space_group": "P6_3/mcm", "property": "electric field gradients and quadrupole couplings", "method": {"name": "r²SCAN", "program": "dft", "known_error": "In our tests on 74 crystals, none a known magnet or with a U, 83 quadrupole couplings lay typically 10% from the measured ones, but small ones can be far off, and in four salts with nearly degenerate d orbitals Fe's Mössbauer splittings were mostly 1.6 to 3 times too large."}, "notes": ["The gradients are for atoms at rest. Vzz is the tensor's principal value of largest size. A coupling is the size of eQVzz/h, for the isotope's tabulated quadrupole moment Q (Stone, IAEA, INDC(NDS)-0833, 2021).", "The remaining notes are on the crystal's structure and ground state.", "r²SCAN can give a metal moments that are too large, or that the real one lacks, and can choose the wrong order."], "caution": "Some of these results are doubtful; see the notes after them.", "values": {"sites": {"Ti": {"Vzz_1e21_V_per_m2": -2.97, "asymmetry": 0.36, "isotope": "49Ti", "quadrupole_coupling_size_MHz": 17.7, "highest_NQR_line_MHz": 3.75}, "V": {"Vzz_1e21_V_per_m2": -4.14, "asymmetry": 0.03, "isotope": "51V", "quadrupole_coupling_size_MHz": 5.21, "highest_NQR_line_MHz": 1.12}, "Ga": {"Vzz_1e21_V_per_m2": 5.88, "asymmetry": 0.4, "Vzz_axis": "along c", "isotope": "69Ga", "quadrupole_coupling_size_MHz": 24.3, "highest_NQR_line_MHz": 12.5}}}, "structure": {"cell": {"a": 7.498, "c": 5.086}, "sites": [["Ti", "6g", 0.2409, 0, 0.25], ["V", "4d", "1/3", "2/3", 0], ["Ga", "6g", 0.6017, 0, 0.25]], "relaxed_in": "r²SCAN", "starting_structure": "a guess, made by putting other elements into another crystal's structure, and relaxing or resizing it with learned potentials"}, "ground_state": {"method": "r²SCAN", "program": "dft", "energy_above_hull_meV_per_atom": 0, "magnetic_order": "antiferromagnetic"}, "notes_on_the_results": {"notes": ["By Löwdin's projections, Ga's p orbital along the axis of Vzz holds 0.85 electrons, and the two across it 0.97 each on average. These counts move charge from anions to cations, so they compare only between sites with like neighbours, and to about 0.03 electron. In our tests an imbalance of under 0.2 electron followed the gradient poorly.", "At Ti and V, a coarser mesh of k-points may change the gradient by up to a quarter, or by 0.04 × 10²¹ V/m² where it is small.", "The gradients are those of the magnetic state, whose order, uneven filling of the orbitals or slight distortion can give a site a gradient or an asymmetry that the structure's symmetry forbids. Where it makes a site's atoms differ, the largest is given. Vzz runs from +5.52 to +5.88 at Ga and from −2.97 to −2.71 at Ti. An NQR line leaves out the hyperfine field of that order, which would split it.", "The remaining notes are on the crystal's structure and ground state.", "In its magnetic order, a distortion shifts atoms by up to 0.02 Å, which is averaged out in the structure that is given."]}, "run_times": {"this_property": ["r²SCAN single point with electric field gradients, 2 runs (32 atoms, spin-polarised): 31 s (120 k-points) and 56 s (210 k-points) on 16 vCPUs (AMD EPYC).", "r²SCAN single point (32 atoms, 180 k-points, spin-polarised): 1.9 min on 16 vCPUs (Intel Xeon).", "Together these used 54 vCPU-minutes."]}}